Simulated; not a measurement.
{"formula": "CsNaTe", "space_group": "P4/nmm", "property": "point defect", "of": {"defect": "Mg on Na's site"}, "method": {"name": "HSE06 supercell at one k-point, with the atoms held where r²SCAN+rVV10 left them after a search in PBEsol, and corrected for its size", "program": "VASP 6.6.1, with our DFT code for the band gap and the permittivities, and pydefect 0.10.1 for the correction"}, "notes": ["Charges from +1 to −1 were calculated, in a supercell of 48 atoms whose images lie 13.6 Å apart. There, at one mean-value k-point, away from Γ, VASP relaxed eleven defect structures with PBEsol, and then, with r²SCAN+rVV10, the best at each charge that the defect held. A relaxation stops, often at its first step in the second functional, once it is predicted to gain under 4 meV more in the first or 8 meV in the second, and that gain is counted. One that runs out of steps may have up to 50 meV left. The size correction (after Kumagai and Oba) uses a static permittivity of 7.3 to 7.6 by axis.", "Only the nearest neighbours are listed, so longer bonds may be left out.", "The remaining notes are on the crystal's structure and ground state.", "The gap in r²SCAN+rVV10 is typically 20 to 30% too narrow, by our tests.", "With spin–orbit coupling a gap in r²SCAN+rVV10 is usually too narrow, so it needn't be nearer the real one than the gap without."], "caution": "Some of these results are doubtful; see the notes after them.", "values": {"host_band_gap_eV": 2.9, "stable_charges": [1, 0], "further_charges_may_be_stable": true, "transition_levels": [{"charges": "+1/0", "above_valence_band_eV": 2.84, "below_conduction_band_eV": 0.06, "kind": "shallow donor"}]}, "structure": {"origin_choice": 2, "cell": {"a": 5.278, "c": 8.508}, "sites": [["Cs", "2c", 0.25, 0.25, 0.3449], ["Na", "2a", 0.75, 0.25, 0], ["Te", "2c", 0.25, 0.25, 0.7998]], "relaxed_in": "r²SCAN+rVV10", "starting_structure": "a calculated one from the Materials Project"}, "ground_state": {"method": "r²SCAN+rVV10", "program": "our DFT code", "energy_above_hull_meV_per_atom": 0, "magnetic_order": "none"}, "notes_on_the_results": {"notes": ["VASP then ran HSE06 on two of the defect's structures and on the perfect cell, with the atoms held. Those are the states that were stable in r²SCAN or might become so, and the hybrid hasn't tested any other charge. The valence-band top is the perfect cell's highest level, moved by r²SCAN's step from its k-point to the true top, and the gap of 2.9 eV is HSE06's by our DFT code. These values leave out spin–orbit coupling, which narrows the ground state's gap by 0.25 eV.", "As the Fermi level rises through the gap, the defect's charge goes from +1 to 0. (+1/0) is shallow: no deeper state of its electron was found, and a hydrogen-like model with a calculated band mass of 0.25 free-electron masses binds it by roughly 0.061 eV. No negative state was found to be stable in the gap (but no starting structure put a second electron into the first one's distortion).", "Counting from the valence-band top, the study from r²SCAN+rVV10's energies, in the same gap, has (+1/0) at 2.76 eV. That study's energy at a charge of 0 isn't plain r²SCAN's, whose self-interaction tends to spread a carrier. The trapped electron's energy is taken from its orbital, as calculated in the same structure without that carrier. Not all of that study's levels are settled.", "At a charge of +1, it has 4 Te at 2.89 Å and 4 Na at 3.78 Å, where Na had 4 Te at 3.14 Å and 4 Na at 3.73 Å.", "A shallow level's depth isn't the hybrid's own, since the model takes its mass and permittivity from the study in r²SCAN. HSE06 often makes so wide a gap too narrow, by a few tenths of an eV or, in the widest, by over 2 eV, so levels may lie further from one edge or both than is given, and one just inside the true gap may be missed.", "The remaining notes are on the crystal's structure and ground state.", "Learned potentials relaxed some other structures of this formula and put them higher, and DFT didn't calculate them, so one may still be lower."], "on_the_method": {"known_error": "Twenty donors' levels were 0.13 eV from measured ones on average, but the eight deeper than 0.1 eV were 0.3 off and the worst 1.2."}}, "run_times": {"this_property": ["Our DFT code, r²SCAN single point, 2 runs (6 atoms): 7 s (36 k-points) and 8 s (150 k-points) on 4 vCPUs (AMD EPYC).", "Our DFT code, r²SCAN single point with band energies, 2 runs (6 atoms, 36 k-points): 8 s (bands at 12 k-points) and 12 s (bands at 46 k-points) on 4 vCPUs (AMD EPYC).", "Our DFT code, HSE06 single point with band energies (6 atoms, 75 k-points, bands at 2 k-points): 43 s on 16 vCPUs (Intel Xeon).", "Our DFT code, r²SCAN single point with band energies (6 atoms, 72 k-points, bands at 4 k-points): 13 s on 4 vCPUs (Intel Xeon).", "Our DFT code, r²SCAN DFPT Γ-point phonons, permittivity and Born charges with their ground state (6 atoms, 64 k-points, further k-points of its own for the field's response): 15 s on 16 vCPUs (AMD EPYC).", "pydefect, finite-size charge corrections, 15 runs: 2 to 4 s each on 4 vCPUs, summing to 36 s.", "Its runs, timed or not, include those on the perfect crystal, and the semilocal search for the defect's structures."]}}